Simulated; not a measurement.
{"series": "Selective deposition: a molecule's loss from a layer of BuSH [butanethiol] on each surface, by H₂ [hydrogen]", "what_changes": "the surface", "about": "These values are gathered from the members' own records, and the series may have further members that aren't given here. A pair of members is compared in the methods that have both. The methods disagree on it if two put it in opposite orders, each by more than any stated margin, and it's otherwise too close to tell if one is within that margin. Signs are counted likewise. A percentage is null where the mean size is within the margin. Agreement between methods doesn't show that they're right.", "quantities": [{"quantity": "the energy of the fastest reaction's top, from the reactants, in eV", "methods_and_checks": ["Each member is the first loss from one small, full layer, of a molecule from its better-held half (or of the nearest pairs, for a disulfide). A molecule's going back as it came is left out of the losses by heat. Which sorts were searched depends on what lies near those molecules, such as a proton of the face's, so a difference between members may be their packings' doing. A lower path, or another reaction altogether, may exist. Plane-wave PAW DFT on slabs in the DFT code. Learned potentials proposed the structures, r²SCAN+rVV10 converged them, and any other method is a single point on those. Energies have no zero-point terms. The fastest of the searched reactions is taken for each member, by transition-state theory at 250 °C and 10 Pa, so its sort can change along the series. No rate can exceed the gas's collisions with a site. A star marks what is bound to the surface, and an amorphous face is one small patch, whose sites may not be typical. A product can fall back until its by-product leaves, or until a further step uses it up, which is assumed to take a second. An H atom that splits off an arriving molecule on a metal is assumed not to return. This method's transition states missed our check against measurements: r²SCAN+rVV10 put 18 of 19, mostly of small molecules on silicon and metals, lower against the gas than experiments do, and was off by 0.38 eV on average (76% of their mean size, or 3.7 decades in a rate at 250 °C), and rev-vdW-DF2 by 0.30 eV (59%). A second check judged r²SCAN+rVV10's mean errors by pass marks that we fixed beforehand. Its measurements are mostly of small molecules, and its desorptions mostly of weakly bound ones, near 200 K. The 55 free-energy barriers to desorption from metals were 22% off, mostly too high, which passes, but is no better than guessing one value for all (rev-vdW-DF2 was 30% off, mostly too low, and misses). Without Au and Ag r²SCAN+rVV10's error is 32%, which would miss. The 31 on bare oxides and graphite were 18% off, which passes (rev-vdW-DF2 was 29% off, and misses). The 20 prefactors of desorption were 1.5 decades off, mostly too high, which only just passes, but is no better than guessing one value for all. The 16 free-energy barriers to a first reaction on metals were 26% off, mostly too low, which misses (rev-vdW-DF2 was 26% off, mostly too low, and misses). The 14 free-energy barriers to a layer's decomposition on metals were 51% off, mostly too high, which misses, and is no better than guessing one value for all (rev-vdW-DF2 was 50% off, and misses). The worst was four times too high, in a perfect layer that left its fragments no free site, and 3 more layers gave no value. The 10 chances that a precursor reacts at a collision were 4.2 decades off, too high in 8, which misses, and is no better than guessing one value for all (rev-vdW-DF2 was 4.0 decades off, too high in 8, and misses). About half of those references are our estimates from the dose that saturates a face, whereas the calculation is for its best site. The 12 chances that H₂ or CH₄ reacts at a collision with a metal were 1.6 decades off, too high in 12, which passes (rev-vdW-DF2 was 1.0 decades off, too high in 10, and passes). The 43 full layers' densities were 27% off, which misses. On metals the outcome was right for 42 of 43 molecules that react on heating, and 18 of 27 that leave whole, which misses. Another 5 of its slowest cases hadn't ended. No rate was checked for a precursor of Mo, Ru or Hf, on a native oxide, or for any precursor on a layer. These are calculated steps on ideal slabs, and no forecast of whether or where a film grows, even where the methods agree. A rule that we built on such steps called 22 of 50 published cases of selective deposition rightly (44%), where always saying “no selectivity” gets 25."], "members": [{"member": "Cu₂O(100) with 5.6 bridging OH per nm² (a model of copper's native oxide)", "note": "C₄H₉S* + H₂ → BuSH + H*. A stretch of its way has no located saddle, and a higher one may lie there. ", "r²SCAN+rVV10": 1.68, "rev-vdW-DF2": 1.73, "optB88-vdW": 1.8, "HSE06-D3(BJ)": 1.84}, {"member": "amorphous HfO₂ with 6.7 OH per nm²", "note": "C₄H₉S* + H₂ → BuSH + H*. In r²SCAN+rVV10 its products lie 0.41 eV above that top, which can matter more to its rate. The layer is crowded, in that its weakest molecule gains 0.3 eV less than a lone one in r²SCAN+rVV10. Any one molecule's loss can relieve that, so a fast loss may only thin the layer.", "r²SCAN+rVV10": 1.83, "rev-vdW-DF2": 1.82, "optB88-vdW": 1.84, "HSE06-D3(BJ)": 1.81, "ωB97M-V": 1.86}, {"member": "amorphous MoO₃ with 4.1 OH per nm² (a model of molybdenum's native oxide)", "note": "C₄H₉S* + H₂ → BuSH + H*. Its top is the highest structure on the lowest way through all that DFT's search calculated, and may be no true saddle. Its top has no imaginary vibration among the atoms that were moved, so it's very flat, or needs more of the face to move. Where a top has no imaginary vibration, its softest one is taken as the reaction's. D3's coefficients for Mo switch near these structures, by a step of about 0.18 eV for each such atom, so HSE06-D3(BJ)'s values are less sure. The layer is crowded, in that its weakest molecule gains up to 0.3 eV less than a lone one in r²SCAN+rVV10. Any one molecule's loss can relieve that, so a fast loss may only thin the layer.", "r²SCAN+rVV10": 1.27, "rev-vdW-DF2": 1.34, "optB88-vdW": 1.31, "HSE06-D3(BJ)": 1.34}, {"member": "amorphous Ta₂O₅ with 4.7 OH per nm²", "note": "C₄H₉S* + H₂ → BuSH + H*. In r²SCAN+rVV10 its products lie 0.43 eV above that top, which can matter more to its rate.", "r²SCAN+rVV10": 1.13, "rev-vdW-DF2": 1.18, "optB88-vdW": 1.2, "HSE06-D3(BJ)": 1.18, "ωB97M-V": 1.24}, {"member": "amorphous TiO₂ with 4.1 OH per nm²", "note": "C₄H₉S* + H₂ → BuSH + H*. In r²SCAN+rVV10 its products lie 0.92 eV above that top, which can matter more to its rate. The layer is crowded, in that its weakest molecule gains 0.3 eV less than a lone one in r²SCAN+rVV10. Any one molecule's loss can relieve that, so a fast loss may only thin the layer.", "r²SCAN+rVV10": 0.85, "rev-vdW-DF2": 0.89, "optB88-vdW": 0.91, "HSE06-D3(BJ)": 0.81, "ωB97M-V": 0.87}, {"member": "amorphous WO₃ with 4.1 OH per nm² (a model of tungsten's native oxide)", "note": "C₄H₉S* + H₂ → BuSH + H*. D3's coefficients for W switch near these structures, by a step of about 0.13 eV for each such atom, so HSE06-D3(BJ)'s values are less sure. The layer is crowded, in that its weakest molecule gains 0.5 eV less than a lone one in r²SCAN+rVV10. Any one molecule's loss can relieve that, so a fast loss may only thin the layer.", "r²SCAN+rVV10": 1.39, "rev-vdW-DF2": 1.41, "optB88-vdW": 1.45, "HSE06-D3(BJ)": 1.28}, {"member": "bare C54-TiSi₂(001)", "note": "C₄H₉S* + H₂ → BuSH + H*. A stretch of its way has no located saddle, and a higher one may lie there. In r²SCAN+rVV10 its products lie 1.08 eV above that top, which can matter more to its rate. The layer is crowded, in that its weakest molecule gains 0.7 eV less than a lone one in r²SCAN+rVV10. Any one molecule's loss can relieve that, so a fast loss may only thin the layer. ", "optB88-vdW": 0.78}, {"member": "bare Co(0001)", "note": "C₄H₉S* + H₂ → BuSH + H*. Its saddle is very loose, or another motion's. In r²SCAN+rVV10 its products lie 0.53 eV above that top, which can matter more to its rate. Its cell is the wider one.", "r²SCAN+rVV10": 1.05, "rev-vdW-DF2": 1.09, "optB88-vdW": 1.1}, {"member": "bare Cu(111)", "note": "C₄H₉S* + H₂ → BuSH + H*. In r²SCAN+rVV10 its products lie 0.52 eV above that top, which can matter more to its rate. Its cell is the wider one. ", "r²SCAN+rVV10": 1.17, "rev-vdW-DF2": 1.17, "optB88-vdW": 1.22}, {"member": "bare Mo(110)", "note": "C₄H₉S* + H₂ → BuSH + H*. Its saddle is that of one stage of the reaction, and wasn't joined to the reactants and the product, so a higher one may lie on the way. The saddle relaxes back to a split H₂, whose energy is known only in r²SCAN+rVV10. The other methods' rates shift that by their median difference in 35 like losses on this face. Its cell is the wider one. The layer is crowded, in that its weakest molecule gains 0.7 eV less than a lone one in r²SCAN+rVV10. Any one molecule's loss can relieve that, so a fast loss may only thin the layer.", "r²SCAN+rVV10": 0.62, "rev-vdW-DF2": 0.71, "optB88-vdW": 0.86}, {"member": "bare Pt(111)", "note": "C₄H₉S* + H₂ → BuSH + H*. In r²SCAN+rVV10 its products lie 0.42 eV above that top, which can matter more to its rate. Its cell is the wider one. The layer is crowded, in that its weakest molecule gains 1.0 eV less than a lone one in r²SCAN+rVV10. Any one molecule's loss can relieve that, so a fast loss may only thin the layer.", "r²SCAN+rVV10": 0.7, "rev-vdW-DF2": 0.77, "optB88-vdW": 0.83}, {"member": "bare Ru(0001)", "note": "C₄H₉S* + H₂ → BuSH + H*. Another proposed path, which might be lower, came to nothing in DFT. A stretch of its way has no located saddle, and a higher one may lie there. Its saddle is very loose, or another motion's. In r²SCAN+rVV10 its products lie 0.89 eV above that top, which can matter more to its rate. Its cell is the wider one. The layer is crowded, in that its weakest molecule gains 1.0 eV less than a lone one in r²SCAN+rVV10. Any one molecule's loss can relieve that, so a fast loss may only thin the layer.", "r²SCAN+rVV10": 0.68}, {"member": "bare cubic TaN(100), distorted", "note": "C₄H₉S* + H₂ → BuSH + H*. Its top is no saddle, but a structure on the way that stands in for one, so it's rough. An estimate of a top's vibrations is raised by 0.07 eV at 500 K, which is the median excess of the calculated ones in like losses. In r²SCAN+rVV10 its products lie 0.47 eV above that top, which can matter more to its rate. Our TaN(100) has only three planes, which may be too few. ", "r²SCAN+rVV10": 1.48, "rev-vdW-DF2": 1.65, "optB88-vdW": 1.73}, {"member": "hydroxylated monoclinic ZrO₂(-111), with 4.5 bridging OH per nm²", "note": "C₄H₉S* + H₂ → BuSH + H*. A stretch of its way has no located saddle, and a higher one may lie there. Bonds changed as its surface was relaxed, so that may differ from its description. In r²SCAN+rVV10 its products lie 1.17 eV above that top, which can matter more to its rate. The layer is crowded, in that its weakest molecule gains 0.4 eV less than a lone one in r²SCAN+rVV10. Any one molecule's loss can relieve that, so a fast loss may only thin the layer.", "rev-vdW-DF2": 0.79, "optB88-vdW": 0.77, "HSE06-D3(BJ)": 0.74, "ωB97M-V": 0.7}, {"member": "wurtzite CoO(0001) with 5.7 bridging OH per nm² (a model of cobalt's native oxide)", "note": "C₄H₉S* + H₂ → BuSH + H*. Bonds changed as its surface was relaxed, so that may differ from its description. Its saddle is DFT's version of a proposed path's top, and wasn't joined to the reactants and the product, so a higher one may lie on the way. In r²SCAN+rVV10 its products lie 0.66 eV above that top, which can matter more to its rate. On the cobalt oxide, rev-vdW-DF2 and optB88-vdW nearly close the slab's gap (to 0.1 and 0.2 eV, against 0.9 in r²SCAN+rVV10 and 2.6 in HSE06-D3(BJ)), so their values there deserve less trust. For two layers' loss by heat they put the products 0.4 to 1.1 eV (18 to 36%) below r²SCAN+rVV10's, where HSE06-D3(BJ) put them 0.3 eV above.", "r²SCAN+rVV10": 1.17, "rev-vdW-DF2": 1.0, "optB88-vdW": 1.04, "HSE06-D3(BJ)": 1.3}]}, {"quantity": "the fastest reaction's effective free-energy barrier G at 250 °C and 10 Pa, in eV, such that its rate for a site is (kT/h) exp(−G/kT)"}, {"quantity": "the fastest reaction's barrier from the bound molecule, in eV"}]}